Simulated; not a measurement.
{"formula": "Tl3VS4", "space_group": "I-43m", "property": "Seebeck coefficient against doping and temperature", "of": {"carriers": "electrons"}, "method": {"name": "Boltzmann equation at a constant relaxation time, on HSE06's bands with spin–orbit coupling, as our own script fitted them to its levels and r²SCAN's", "program": "The DFT code and BoltzTraP2 26.3.1", "known_error": "In our only tests with gaps over 1 eV in r²SCAN, on three oxides and TiCoSb, whose gaps reach 2.2 eV, it fell short of all 14 measured coefficients, typically by a third."}, "notes": ["BoltzTraP2 interpolated the bands from 82 k-points that symmetry leaves distinct, and misses further points near the edges by about 2 meV.", "Each mass is that of one parabolic band with as many electrons and the same conductivity or Seebeck coefficient.", "While one sign of carrier conducts, the coefficient depends on how the relaxation time changes with energy, and not on its length. The second set of values has scattering in proportion to the density of states, which in doped crystals missed measurements by more, nearly always falling short, and sometimes had the wrong sign.", "Doping only moves the Fermi level in the static crystal's bands, which is crude at 10²¹ per cm³. Phonon drag and polarons are left out, and whether the crystal can be so doped or so heated isn't calculated.", "The remaining notes are on the crystal's structure and ground state.", "The gap in r²SCAN+rVV10 is typically 20 to 30% too narrow, by our tests."], "caution": "Some of these results are doubtful; see the notes after them.", "structure": {"cell": {"a": 7.503}, "sites": [["Tl", "6b", 0, 0.5, 0.5], ["V", "2a", 0, 0, 0], ["S", "8c", 0.1657, 0.1657, 0.1657]], "relaxed_in": "r²SCAN+rVV10", "starting_structure": "a measured one from the Crystallography Open Database"}, "values": {"net_doping_per_cm3": [1e+18, 1e+19, 1e+20, 1e+21], "seebeck_coefficient_microvolt_per_K": {"300 K": [-510, -321, -194, -123], "600 K": [-726, -528, -340, -178], "900 K": [-799, -601, -404, -218]}, "seebeck_coefficient_with_scattering_by_density_of_states_microvolt_per_K": {"300 K": [-406, -213, -46, 31], "600 K": [-560, -363, -173, -28], "900 K": [-654, -456, -261, -93]}, "conductivity_over_relaxation_time_1e18_per_ohm_m_s": {"300 K": [0.03, 0.29, 2.4, 15], "600 K": [0.015, 0.15, 1.5, 12], "900 K": [0.011, 0.11, 1.1, 9.6]}, "fermi_level_above_the_conduction_band_bottom_eV": {"300 K": [-0.08, -0.02, 0.06, 0.15], "600 K": [-0.27, -0.15, -0.03, 0.1], "900 K": [-0.5, -0.32, -0.14, 0.05]}, "conductivity_mass_in_electron_masses": {"300 K": [0.94, 0.96, 1.2, 1.8], "600 K": [1.8, 1.8, 1.9, 2.4], "900 K": [2.6, 2.6, 2.6, 3.0]}, "seebeck_mass_in_electron_masses": {"300 K": [1.1, 1.2, 2.0, 4.6], "600 K": [3.0, 3.0, 3.2, 4.0], "900 K": [3.5, 3.5, 3.6, 3.7]}, "highest_power_factor_over_relaxation_time_1e10_W_per_m_K2_s": {"300 K": 23, "600 K": 37, "900 K": 45}, "doping_at_that_power_factor_per_cm3": {"300 K": 1e+21, "600 K": 1e+21, "900 K": 1e+21}, "seebeck_coefficient_at_that_power_factor_microvolt_per_K": {"300 K": -123, "600 K": -178, "900 K": -218}, "gap_of_these_bands_eV": 2.59}, "ground_state": {"method": "r²SCAN+rVV10", "program": "dft", "energy_above_hull_meV_per_atom": 0, "magnetic_order": "none"}, "notes_on_the_results": {"notes": ["The bands are r²SCAN's, corrected by a fit to HSE06's own levels at 59 k-points. Near the edges the fit misses a point that is left out of it by about 8 meV, on average.", "The bands have a gap of 2.59 eV, against a gap of 2.10 eV in r²SCAN with spin–orbit coupling.", "Within 0.3 eV of their bottom, the conduction bands have minima at H (one valley), at N (6 valleys, 0.11 eV higher), at a point near k = (0.46, 0.46, 0) (12 valleys, in one spin–orbit branch, 0.24 eV higher), at N (6 valleys, in one spin–orbit branch, 0.26 eV higher) and further off at other points. Here k is in the reciprocal axes of the conventional cell. Valleys with a barrier of under 15 meV between them count as one. Where the coupling parts the spins, a valley that is named for a point may lie beside it.", "The highest power factor is sought among the dopings of 10¹⁷ to 10²¹ per cm³ that give the coefficient the carriers' own sign, and leave the Fermi level within 0.5 eV of the gap. At 300, 600 and 900 K it is still rising at one of those limits."]}, "run_times": {"this_property": ["r²SCAN single point, 2 runs (8 atoms): 3 s (4×4×4 k-mesh) and 6 s (6×6×6 k-mesh) on 4 vCPUs (AMD EPYC).", "r²SCAN single point with band energies, 2 runs (8 atoms, 4×4×4 k-mesh): 5 s (bands at 16 k-points) and 6 s (bands at 32 k-points) on 4 vCPUs (AMD EPYC).", "r²SCAN+SOC single point with band energies, 5 runs (8 atoms, 4×4×4 k-mesh): from 13 s (bands at 4 k-points) to 22 s (bands at 16 k-points) on 4 vCPUs (AMD EPYC), summing to 91 s.", "r²SCAN+SOC single point with band energies (8 atoms, 4×4×4 k-mesh, bands at 80 k-points): 21 s on 16 vCPUs (AMD EPYC).", "Gaussian-process model of a hybrid's correction to the bands, 4 runs: 2 to 4 s each on 4 vCPUs (AMD EPYC), summing to 10 s.", "HSE06+SOC single point with band energies, 3 runs (8 atoms, 3×3×3 k-mesh, light settings): from 94 s (bands at 17 k-points) to 1.9 min (bands at 21 k-points) on 16 vCPUs (AMD EPYC), summing to 5.2 min.", "BoltzTraP2, band interpolation and Boltzmann transport (8 atoms, 22 bands, 82 irreducible k-points): 10 s on 4 vCPUs (AMD EPYC).", "BoltzTraP2, band interpolation and search for valleys (8 atoms, 22 bands, 82 irreducible k-points): 3 s on 4 vCPUs (AMD EPYC).", "Together these used 97 vCPU-minutes."]}}